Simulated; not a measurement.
{"formula": "Sc2Mg2CuAgAu2", "space_group": "P-4m2", "property": "surface energy and work function", "of": {"face": "(1 0 1)", "terminations": ["half a plane of CuAg, with 2 Sc at 0.95 Å beneath it as cut", "half a plane of CuAg, with 2 Mg at 0.95 Å beneath it as cut"]}, "method": {"name": "r²SCAN on a slab", "program": "dft", "known_error": "In our r²SCAN tests, work functions were 0.2 eV too low on average and up to 0.7 (37 faces of 16 crystals), and five elements' mean surface energies within 21% of measurement; compounds' are untested."}, "notes": ["The surface stress is rough: in our test on one face of a metal, it went from 0.8 to 1.9 N/m with the mesh and the thickness.", "The cut leaves half of one plane on each side, and a face that ends in a whole plane can have very different values.", "The slab's two sides differ, so its energy and stress are their means, and any pair of numbers is in the order of the terminations.", "The slab is bare and stoichiometric. A learned potential (PET-OMat) chose its cut and starting positions, from which r²SCAN relaxed it, with its middle held. A reconstruction may have been missed, and no other thickness was tried.", "The values leave out spin–orbit coupling."], "structure": {"cell": {"a": 4.65, "c": 6.613}, "sites": [["Sc", "2g", 0, 0.5, 0.2407], ["Mg", "2g", 0, 0.5, 0.7545], ["Cu", "1a", 0, 0, 0], ["Ag", "1c", 0.5, 0.5, 0.5], ["Au", "1b", 0.5, 0.5, 0], ["Au", "1d", 0, 0, 0.5]], "relaxed_in": "r²SCAN", "starting_structure": "a calculated one from the Open Quantum Materials Database", "slab": {"atoms": 48, "thickness_A": 11.4, "surface_cell": {"a": 8.08, "b": 9.3, "gamma": 90.0}}}, "values": {"mean_surface_energy_J_per_m2": 1.26, "work_function_eV": [3.42, 3.57], "mean_tensile_surface_stress_averaged_over_directions_N_per_m": 1.3, "outer_atoms_move_out_from_slab_middle_A": [{"Ag": -0.27, "Cu": -0.57}, {"Ag": -0.17, "Cu": -0.43}]}, "ground_state": {"method": "r²SCAN", "program": "dft", "energy_above_hull_meV_per_atom": 16, "magnetic_order": "none"}, "notes_on_the_results": {"notes": ["The cut breaks 13.3 Sc–Mg (3.21 to 3.29 Å), 8.0 Ag–Au (3.29 to 3.31 Å), 8.0 Cu–Au (3.29 to 3.31 Å), 5.3 Mg–Ag (2.87 Å), 5.3 Mg–Au (2.84 to 2.87 Å), 5.3 Mg–Cu (2.84 Å), 5.3 Sc–Ag (2.89 Å), 5.3 Sc–Au (2.82 to 2.89 Å) and 5.3 Sc–Cu (2.82 Å) bonds per nm², for the two new faces together.", "Another cut of this face gives 1.25 J/m², as the mean of its two sides."]}, "run_times": {"this_property": ["The learned potential PET-OMat, first guess at the structure, which DFT may not use (8 atoms): 8 s on 4 vCPUs (AMD EPYC).", "The learned potential PET-OMat, screening and relaxations of candidate slabs, 4 runs (at most 112 atoms): from 22 s (1 face) to 3.2 min (13 faces) on 16 vCPUs (AMD EPYC), summing to 4.7 min.", "r²SCAN relaxation in a fixed cell, 5 runs (cell with vacuum): from 31 s (16 atoms, 64 k-points, 4 steps) to 2.0 min (32 atoms, 36 k-points, 4 steps) on 16 vCPUs (Intel Xeon), summing to 6.4 min.", "r²SCAN single point, 7 runs: from 24 s (16 atoms, 144 k-points, cell with vacuum) to 3.4 min (48 atoms, 42 k-points, cell with vacuum) on 16 vCPUs (Intel Xeon), summing to 11 min.", "r²SCAN single point, 3 runs (8 atoms): from 77 s to 3.2 min (both of those: 1,512 k-points) on 4 vCPUs (Intel Xeon), summing to 5.9 min.", "Together these used 6.3 vCPU-hours.", "These runs were for 5 cuts of its faces together."]}}